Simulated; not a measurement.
{"formula": "Sr2ScPt4Sn3", "space_group": "P-4m2", "property": "Bader charges", "method": {"name": "r²SCAN, with Bader's analysis of the density", "program": "our DFT code", "known_error": "In our tests on over 100 crystals, our DFT code's and VASP's mean charges of an element differed by 0.01 e in the median, and by about 0.3 e at most, in perchlorates, where our DFT code's match a calculation with all the electrons."}, "notes": ["Sites are numbered by element in the order of the structure's list, and are given only where an element's atoms differ by 0.05 e or more.", "A Bader charge is not an oxidation state: in a salt it's usually smaller, and in an alloy it also counts how the atoms share the space.", "Our own script averages the atoms' charges, and gives any maximum of the density on a bond between two like atoms of a non-metal or metalloid to those atoms.", "Electrons between the atoms, as in an electride, count as an atom's unless the density has a maximum there.", "The values leave out spin–orbit coupling."], "structure": {"cell": {"a": 4.577, "c": 11.021}, "sites": [["Sr", "2g", 0, 0.5, 0.262], ["Sc", "1a", 0, 0, 0], ["Pt", "1c", 0.5, 0.5, 0.5], ["Pt", "1d", 0, 0, 0.5], ["Pt", "2g", 0, 0.5, 0.8651], ["Sn", "1b", 0.5, 0.5, 0], ["Sn", "2g", 0, 0.5, 0.6253]], "relaxed_in": "r²SCAN", "starting_structure": "a calculated one from the Alexandria database"}, "values": {"mean_charges_e": {"Sr": 1.43, "Sc": 1.57, "Pt": -1.41, "Sn": 0.4}, "charges_of_unlike_sites_e": {"Pt1": -1.05, "Pt2": -1.05, "Pt3": -1.77, "Sn1": 0.18, "Sn2": 0.51}, "mean_basin_volumes_Å3": {"Sr": 19.2, "Sc": 12.3, "Pt": 28.7, "Sn": 21.8}}, "ground_state": {"method": "r²SCAN", "program": "our DFT code", "energy_above_hull_meV_per_atom": 46, "magnetic_order": "none"}, "run_times": {"this_property": ["Our DFT code, r²SCAN single point with Bader charges (10 atoms, 384 k-points): 43 s on 4 vCPUs (AMD EPYC)."]}}